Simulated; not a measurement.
{"formula": "Sr3SmRhO6", "space_group": "R-3c", "property": "lattice thermal conductivity", "of": {"temperature_K": 300}, "method": {"name": "the phonons' Boltzmann equation with three-phonon, four-phonon and isotope scattering, and wave-like tunnelling between branches, on forces from r²SCAN", "program": "Our DFT code, phono3py 4.13 and FourPhonon 1.3, with our own scripts for the force constants", "known_error": "In our test of r²SCAN near 300 K on 44 crystals that are bonded in three dimensions, it lay typically 13% above single crystals' measured values and 50% above polycrystals', and one in ten was off by a factor of 2."}, "notes": ["The crystal is taken as perfectly ordered, and any mixing of its elements on one kind of site, as in a solid solution, would usually lower the conductivity, and greatly if their masses differ widely.", "The conductivity is a mean over directions, for the perfect lattice as it is at 0 K, whether or not that survives to this temperature.", "The force constants were fitted to the forces in 64 randomly displaced supercells, with Born charges found by perturbation theory in our DFT code with r²SCAN.", "The strongest bonds set the cubic forces' share, which says little of a loosely held atom.", "The carriers' medians are weighted by the heat that each mode carries, and that of the free path needn't be the product of the other two. These medians follow whichever modes still carry the heat, so more scattering can raise them.", "Branches are counted from the lowest at each wavevector.", "The phonons' mesh has 375 wavevectors, and a listed mode's share of the heat is that of all its equivalent wavevectors together. The modes nearest Γ also stand for the longer waves that the mesh misses, so their shares, and those of the lowest frequencies, depend on the mesh.", "Tunnelling between branches is in the conductivity, and is left out of the shares of the heat and of the medians.", "The 4f levels of Sm, which scatter phonons and hold heat in a real crystal, are left out.", "Wavevectors q are in the reciprocal axes of the conventional cell.", "Our tests of these vibrations against measurement had no crystal with a partly filled 4f shell in the core.", "The remaining notes are on the crystal's structure and ground state.", "Sm is calculated as trivalent, with its 4f electrons held in the core, so their moment and levels are left out. Its PAW file is pslibrary's, regenerated with an added f projector that was set by agreement with VASP.", "Sm's empty 4f level may really lie below the conduction band, and narrow the gap.", "The gap in r²SCAN is usually too narrow, unless a real 4f level lies inside it."], "values": {"conductivity_W_per_m_K": 4.8, "conductivity_by_axis_W_per_m_K": {"a": 3.9, "b": 3.9, "c": 6.7}, "isotopically_pure_conductivity_W_per_m_K": 4.8, "conductivity_in_100_nm_grains_W_per_m_K": 3.5, "conductivity_by_axis_within_one_100_nm_grain_W_per_m_K": {"a": 2.8, "b": 2.8, "c": 4.8}, "frequency_below_which_heat_is_carried_in_100_nm_grains_cm-1": {"50%": 80, "90%": 201}, "percent_of_heat_by_the_lowest_three_branches_in_100_nm_grains": 59, "lattice_thermal_diffusivity_mm2_per_s": 2.0, "isochoric_heat_capacity_MJ_per_m3_K": 2.4, "heat_carriers": {"median_free_path_nm": 28, "median_speed_km_per_s": 2.9, "median_lifetime_ps": 7.8, "percent_of_heat_capacity_that_carries_half_the_heat": 0.9}, "frequency_below_which_heat_is_carried_cm-1": {"50%": 65, "90%": 169}, "percent_of_heat_by_frequency_cm-1": {"0 to 25": 6, "25 to 50": 30, "50 to 75": 21, "75 to 100": 20, "100 to 125": 6, "125 to 150": 5, "150 to 175": 3, "175 to 200": 2, "200 to 225": 1, "225 to 250": 2, "over 250": 4}, "percent_of_heat_by_branch": {"1": 20, "2": 24, "3": 26, "4": 5, "5": 5, "6": 1, "7 to 66": 20}, "modes_that_carry_the_most_heat": [{"branch": 3, "at": "q = (1/5, 0, 0)", "equivalent_wavevectors": 6, "frequency_cm-1": 41, "speed_km_per_s": 5.1, "lifetime_ps": 22, "percent_of_heat": 5.4}, {"branch": 3, "at": "q = (0, 0, 1/5)", "equivalent_wavevectors": 2, "frequency_cm-1": 37, "speed_km_per_s": 6.3, "lifetime_ps": 53, "percent_of_heat": 4.8}, {"branch": 2, "at": "q = (1/5, 0, 0)", "equivalent_wavevectors": 6, "frequency_cm-1": 25, "speed_km_per_s": 3.2, "lifetime_ps": 32, "percent_of_heat": 3.0}, {"branch": 1, "at": "q = (1/5, 0, 0)", "equivalent_wavevectors": 6, "frequency_cm-1": 22, "speed_km_per_s": 2.9, "lifetime_ps": 39, "percent_of_heat": 3.0}, {"branch": 3, "at": "q = (0, 1/5, 1/5)", "equivalent_wavevectors": 6, "frequency_cm-1": 53, "speed_km_per_s": 5.4, "lifetime_ps": 13, "percent_of_heat": 2.8}, {"branch": 3, "at": "q = (1/5, 0, 1/5)", "equivalent_wavevectors": 6, "frequency_cm-1": 56, "speed_km_per_s": 5.5, "lifetime_ps": 12, "percent_of_heat": 2.7}, {"branch": 2, "at": "q = (0, 1/5, 1/5)", "equivalent_wavevectors": 6, "frequency_cm-1": 32, "speed_km_per_s": 3.3, "lifetime_ps": 32, "percent_of_heat": 2.6}, {"branch": 2, "at": "q = (1/5, 0, 1/5)", "equivalent_wavevectors": 6, "frequency_cm-1": 32, "speed_km_per_s": 3.2, "lifetime_ps": 32, "percent_of_heat": 2.5}], "heat_capacity_weighted_anharmonic_linewidth_percent_of_frequency": 1.9, "cubic_forces_at_classical_thermal_displacements_percent_of_harmonic": 15, "four_phonon_percent_of_heat_carrying_phonons_scattering": 5, "tunnelling_percent_of_conductivity": 9}, "structure": {"cell": {"a": 9.808, "c": 11.466}, "sites": [["Sr", "18e", 0.3698, 0, 0.25], ["Sm", "6a", 0, 0, 0.25], ["Rh", "6b", 0, 0, 0], ["O", "36f", 0.0235, 0.1816, 0.3908]], "relaxed_in": "r²SCAN", "starting_structure": "a calculated one from the Materials Project"}, "ground_state": {"method": "r²SCAN", "program": "our DFT code", "energy_above_hull_meV_per_atom": 0, "magnetic_order_without_4f_moments": "none"}, "notes_on_the_results": {"notes": ["The conductivity would be 5% higher without four-phonon scattering, and unchanged in the relaxation-time approximation.", "Our own correction for the longest sound waves, which phono3py's mesh samples poorly, gives 12% of the conductivity.", "The grains' walls are taken to scatter every phonon. The conductivity in grains includes 0.44 W/(m K) of tunnelling, which was calculated again with the walls' scattering added to the modes' widths. The values by axis within one grain include tunnelling.", "Tunnelling isn't calculated again for the mean values without four-phonon scattering and with one isotope of each element, but is held at 0.44 W/(m K).", "By the fitted force constants, the lowest optical mode at Γ is 90 cm⁻¹, moving the atoms mostly perpendicular to c, with 65% of its kinetic energy on Sm and 26% on Sr; and the lowest mode of the waves that double the cell, at q = (1/2, 0, 1/2), is 64 cm⁻¹, moving the atoms mostly perpendicular to c, with 42% of its kinetic energy on Sr, 35% on Sm, 13% on O and 10% on Rh. A mode can be low because its atoms are heavy, so these shares needn't show which atom is held most loosely.", "A separate calculation of its harmonic spectrum, by frozen waves, found no imaginary mode at its own wavevectors."]}, "run_times": {"this_property": ["Drawing of randomly displaced supercells: 3 s on 4 vCPUs (AMD EPYC).", "Our DFT code, r²SCAN single point, 56 runs: from 9 s (66 atoms, 2×2×2 k-mesh) to 38 s (110 atoms, 2×2×2 k-mesh) on 16 vCPUs (AMD EPYC), summing to 17 min.", "Our DFT code, r²SCAN single point, 12 runs (66 atoms, 4 k-points): 28 to 31 s each on 4 vCPUs (AMD EPYC), summing to 6.0 min.", "Our DFT code, r²SCAN DFPT permittivity and Born charges with their ground state (22 atoms, 54 k-points, 96-point k-mesh for the field's response in a reduced basis): 3.3 min on 16 vCPUs (AMD EPYC).", "phono3py and FourPhonon, phonon Boltzmann transport with three-phonon scattering and randomly sampled four-phonon processes, after a fit of force constants to given forces (22 atoms, 375 three-phonon q-points): 8.7 min on 16 vCPUs (AMD EPYC).", "Together these used 8.1 vCPU-hours."]}}